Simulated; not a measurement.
{"reaction": "Ta(OtBu)5 + HF → TaF(OtBu)4 + tBuOH", "what": "Exchange of OtBu in pentakis(tert-butoxo)tantalum with HF, in the gas", "ligands": {"OtBu": "tert-butoxo"}, "about": "Each species is calculated as one uncharged molecule in vacuum, in its lowest form found, whatever its form in a real solid, liquid or vapour. Molecules are chosen to fill series, and some have never been made.", "series": ["Exchange of X in TaX5 with HF, in the gas", "Exchange of OtBu in Ta(OtBu)5 with a co-reactant, in the gas"], "method": {"program": "The DFT code, in Gaussian basis sets, with all electrons and scalar relativity (X2C).", "structures": "Shapes, conformers and spins were searched with the learned potential OrbMol-v2. The lowest few of each spin were then relaxed in PBE0-D3(BJ), which also gave the harmonic vibrations. That used x2c-TZVPPall on C and H, and the energies' basis on other atoms.", "energies": "Single points on those structures, each with a search for lower electronic states, in x2c-TZVPPall (quadruple zeta from K on) with added diffuse functions, and with no counterpoise correction. Open shells are unrestricted, and so is a singlet where that lowers it. Each species has the spin that is lowest in ωB97M-V, which is the main method. ωB97M(2) is a double hybrid.", "thermal_terms": "An ideal gas at 1 bar, of rigid rotors with PBE0-D3(BJ)'s unscaled harmonic vibrations. The entropy of modes under about 100 cm⁻¹ is damped by Grimme's formula. Only one conformer counts, so entropies and free energies of floppy molecules are rough. All the methods share these terms, and the spin–orbit shift.", "charges_and_bond_orders": "Intrinsic charges and spin populations come from the DFT code's own form of intrinsic atomic orbitals, and bond orders are Wiberg–Mayer indices in similar orbitals.", "spin_orbit_coupling": "Its shift is that of self-consistent two-component PBE0, in a triple-zeta basis with spin–orbit core potentials on heavy atoms. A light degenerate radical has its first-order lowering instead, and a free F, Cl or Br atom has its hydride's shift plus that lowering (an atom's from the DFT code's built-in PBE atom)."}, "check_against_measurements": "This reaction counts as unchecked, as the check had too few cases like it. On 30 measured exchange enthalpies (nearly all the mean, per ligand, of replacing all of a centre's halides, methyls or hydrides with HF or water), ωB97M-V is off by a mean of 5 kJ/mol (11%), and passes the marks that were set beforehand.", "check_of_the_search": "Of 139 random reactions that were searched again, with 2.5 times the effort and other random starts, 0 of 263 species and 2 of 32 saddles came out over 4 kJ/mol lower. The largest fall in a barrier was 41 kJ/mol (13%). The reaction enthalpies moved by a mean of 0.1 kJ/mol (0.04%). That leaves out 1 whose repeat hadn't ended.", "products_less_reactants": {"enthalpy_at_298_K_kJ_per_mol": {"ωB97M-V": -51.5, "PBE0-D3(BJ)": -52.3, "r²SCAN-D4": -62.4, "ωB97M(2)": -50.7}, "agreement": "The 4 values agree on its sign. They span 12 kJ/mol, or 23% of ωB97M-V's.", "its_parts_kJ_per_mol": {"ωB97M-V electronic energy": -55.1, "spin–orbit shift": 0.1, "PBE0-D3(BJ) zero-point energy": 7.2, "heating to 298 K": -3.7}, "PBE0-D3(BJ)_entropy_at_298_K_J_per_mol_K": 68, "ωB97M-V_Gibbs_energy_at_1_bar_kJ_per_mol": {"298 K": -72, "500 K": -87, "700 K": -101}, "D3(BJ)_dispersion's_part_of_PBE0's_value_kJ_per_mol": 35.0}, "barrier": {"path": "One step, in the reactant's spin, in which one molecule of the co-reactant binds to the centre, and passes a hydrogen to the leaving ligand's donor atom. No other mechanism was searched, and one may be faster. Any complex of the two reactants isn't calculated here. Where a Lewis acid meets a base such as NH3 or H2O, the barrier from their complex can be higher by 100 kJ/mol or more.", "no_result": "In 32 tries the learned potential OrbMol-v2 found no saddle point that joins these reactants and products. That doesn't show that there is none."}, "species": [{"species": "Ta(OtBu)5", "name": "pentakis(tert-butoxo)tantalum", "formula": "C20H45O5Ta", "spin": "singlet", "starts_relaxed": {"by the learned potential": 56, "by DFT, until clearly higher": 2}, "in_PBE0-D3(BJ)": {"bonds_to_the_centre": [{"ligand": "OtBu", "count": 2, "distances_Å": {"Ta–O": 1.925}, "bond_order": 0.87, "relaxed_force_constant_N_per_m": 315, "ligand's_intrinsic_charge_e": -0.38}, {"ligand": "OtBu", "count": 2, "distances_Å": {"Ta–O": 1.903}, "bond_order": 0.93, "relaxed_force_constant_N_per_m": 332, "ligand's_intrinsic_charge_e": -0.37}, {"ligand": "OtBu", "count": 1, "distances_Å": {"Ta–O": 1.871}, "bond_order": 0.99, "relaxed_force_constant_N_per_m": 373, "ligand's_intrinsic_charge_e": -0.32}], "angles_degrees": {"O–Ta–O": [87, 88, 91, 92, 94, 114, 119, 127, 174]}, "centre's_charge_e": {"intrinsic": 1.82, "Bader": 3.04}, "dipole_moment_D": 1.06, "highest_filled_level_eV": -7.1, "orbital_gap_eV": 6.84, "zero_point_energy_kJ_per_mol": 1650.9, "entropy_at_298_K_J_per_mol_K": 893, "strongest_harmonic_infrared_bands_[cm⁻¹,km/mol]": [[1023, 1212], [1049, 338], [1213, 551], [1222, 407], [3134, 446]], "atoms_Å": "Ta 0.000 0.000 0.000; C -2.940 0.891 -2.256; C -2.459 -0.540 -2.044; C -2.312 -1.255 -3.381; C -3.444 -1.289 -1.154; O -1.203 -0.517 -1.411; H -3.922 0.901 -2.731; H -2.245 1.440 -2.893; H -3.007 1.404 -1.297; H -3.272 -1.312 -3.897; H -1.941 -2.270 -3.231; H -1.608 -0.726 -4.025; H -3.128 -2.325 -1.023; H -4.442 -1.291 -1.595; H -3.494 -0.811 -0.175; C -1.185 2.974 1.948; C -1.930 1.649 1.907; C -1.688 0.845 3.177; C -3.420 1.886 1.710; O -1.481 0.894 0.794; H -1.537 3.587 2.780; H -0.117 2.800 2.064; H -1.350 3.525 1.020; H -2.221 -0.107 3.122; H -2.046 1.389 4.053; H -0.624 0.644 3.297; H -3.598 2.450 0.793; H -3.950 0.935 1.639; H -3.834 2.451 2.547; C 0.804 1.423 -3.501; C 1.723 0.640 -2.578; C 3.115 1.254 -2.575; C 1.789 -0.824 -2.991; O 1.226 0.731 -1.254; H 0.735 2.461 -3.171; H 1.181 1.408 -4.526; H -0.194 0.988 -3.492; H 3.068 2.296 -2.254; H 3.769 0.712 -1.889; H 3.555 1.218 -3.573; H 2.197 -0.923 -3.999; H 2.433 -1.377 -2.304; H 0.794 -1.268 -2.971; C 1.277 -3.788 1.309; C 0.085 -3.144 0.619; C -1.169 -3.290 1.467; C -0.117 -3.732 -0.768; O 0.374 -1.765 0.494; H 1.118 -4.860 1.432; H 2.182 -3.636 0.718; H 1.429 -3.343 2.293; H -2.013 -2.793 0.987; H -1.420 -4.342 1.608; H -1.013 -2.836 2.447; H -0.932 -3.221 -1.280; H -0.353 -4.796 -0.703; H 0.789 -3.613 -1.364; C 2.892 2.274 1.354; C 2.396 0.946 1.911; C 3.323 -0.187 1.485; C 2.306 1.006 3.430; O 1.106 0.704 1.407; H 2.894 2.242 0.265; H 2.237 3.087 1.673; H 3.904 2.489 1.704; H 3.379 -0.236 0.397; H 2.943 -1.142 1.852; H 4.330 -0.036 1.879; H 1.630 1.804 3.739; H 1.926 0.060 3.822; H 3.287 1.194 3.872"}}, {"species": "HF", "name": "hydrogen fluoride", "formula": "HF", "smiles": "F", "spin": "singlet"}, {"species": "TaF(OtBu)4", "name": "tetrakis(tert-butoxo)fluorotantalum", "formula": "C16H36FO4Ta", "spin": "singlet", "starts_relaxed": {"by the learned potential": 48, "by DFT, until clearly higher": 3}, "in_PBE0-D3(BJ)": {"bonds_to_the_centre": [{"ligand": "F", "count": 1, "distances_Å": {"Ta–F": 1.956}, "bond_order": 0.6, "relaxed_force_constant_N_per_m": 274, "ligand's_intrinsic_charge_e": -0.58}, {"ligand": "OtBu", "count": 4, "distances_Å": {"Ta–O": 1.878}, "bond_order": 0.98, "relaxed_force_constant_N_per_m": 370, "ligand's_intrinsic_charge_e": -0.33}], "angles_degrees": {"F–Ta–O": [86, 87, 88, 177], "O–Ta–O": [92, 93, 94, 119, 120]}, "centre's_charge_e": {"intrinsic": 1.87, "Bader": 3.06}, "dipole_moment_D": 0.43, "highest_filled_level_eV": -7.51, "orbital_gap_eV": 7.23, "zero_point_energy_kJ_per_mol": 1326.6, "entropy_at_298_K_J_per_mol_K": 811, "strongest_harmonic_infrared_bands_[cm⁻¹,km/mol]": [[1033, 1073], [1056, 469], [1210, 498], [1219, 330], [3136, 312]], "atoms_Å": "Ta 0.000 0.000 0.000; F 1.521 -1.123 -0.499; C -0.134 -1.812 3.819; C 0.627 -1.853 2.503; C 0.471 -3.209 1.832; C 2.095 -1.520 2.715; O 0.049 -0.861 1.669; H -0.046 -0.824 4.275; H -1.191 -2.021 3.651; H 0.261 -2.553 4.517; H -0.584 -3.417 1.644; H 0.870 -3.999 2.470; H 1.007 -3.222 0.883; H 2.624 -1.535 1.763; H 2.558 -2.245 3.386; H 2.196 -0.527 3.158; C -2.230 -1.610 -3.218; C -0.863 -1.678 -2.556; C -0.575 -3.083 -2.052; C 0.224 -1.213 -3.514; O -0.905 -0.792 -1.447; H -3.006 -1.919 -2.515; H -2.270 -2.267 -4.089; H -2.443 -0.590 -3.542; H -1.337 -3.388 -1.332; H 0.400 -3.116 -1.568; H -0.580 -3.794 -2.880; H 0.030 -0.188 -3.835; H 1.197 -1.252 -3.025; H 0.251 -1.851 -4.399; C 2.725 1.578 -2.026; C 2.366 2.025 -0.618; C 3.382 1.511 0.389; C 2.243 3.538 -0.543; O 1.091 1.495 -0.286; H 3.686 1.998 -2.326; H 1.966 1.914 -2.734; H 2.789 0.490 -2.070; H 4.370 1.929 0.182; H 3.445 0.424 0.337; H 3.091 1.800 1.400; H 1.486 3.891 -1.245; H 1.950 3.844 0.462; H 3.195 4.014 -0.789; C -3.408 0.242 1.671; C -2.843 1.340 0.779; C -2.841 2.677 1.505; C -3.621 1.430 -0.525; O -1.512 1.014 0.471; H -2.802 0.140 2.572; H -3.401 -0.713 1.143; H -4.435 0.470 1.962; H -2.389 3.445 0.875; H -2.263 2.603 2.427; H -3.858 2.984 1.754; H -3.202 2.213 -1.160; H -4.671 1.662 -0.334; H -3.563 0.484 -1.064"}}, {"species": "tBuOH", "name": "tert-butanol", "formula": "C4H10O", "smiles": "CC(C)(C)O", "spin": "singlet"}], "run_times": ["search over shapes, conformers and spins, with the learned potential OrbMol-v2, 4 runs (2 to 71 atoms): 10 to 2,508 s each on 4 vCPUs (AMD EPYC).", "PBE0-D3(BJ) relaxations and vibrations, in the DFT code (71 atoms): 134 s on one H200.", "single points in four functionals, with PBE0's charges and bond orders, in the DFT code (71 atoms): 60 s on one H200.", "PBE0-D3(BJ) relaxations and vibrations, in the DFT code, 2 runs (2 to 15 atoms): 4 to 30 s each on 4 vCPUs (AMD EPYC).", "single points in four functionals, with PBE0's charges and bond orders, in the DFT code, 2 runs (2 to 15 atoms): 9 to 38 s each on 4 vCPUs (AMD EPYC).", "PBE0-D3(BJ) relaxations and vibrations, in the DFT code (58 atoms): 1,945 s on 32 vCPUs (AMD EPYC).", "single points in four functionals, with PBE0's charges and bond orders, in the DFT code (58 atoms): 532 s on 32 vCPUs (AMD EPYC).", "PBE0 single points without and with spin–orbit coupling, in the DFT code, 2 runs (58 to 71 atoms): 41 to 86 s each on 32 vCPUs (AMD EPYC).", "PBE0 single points without and with spin–orbit coupling, in the DFT code, 2 runs (2 to 15 atoms): 3 to 5 s each on 4 vCPUs (AMD EPYC).", "search for the saddle point, with the learned potential OrbMol-v2 (73 atoms): 8,206 s on 4 vCPUs (AMD EPYC)."]}